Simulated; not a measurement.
{"formula": "AgRuO3", "space_group": "R-3c", "property": "Bader charges", "method": {"name": "r²SCAN, with Bader's analysis of the density", "program": "our DFT code", "known_error": "In our tests on over 100 crystals, our DFT code's and VASP's mean charges of an element differed by 0.01 e in the median, and by about 0.3 e at most, in perchlorates, where our DFT code's match a calculation with all the electrons."}, "notes": ["A Bader charge is not an oxidation state: in a salt it's usually smaller, and in an alloy it also counts how the atoms share the space.", "Our own script averages the atoms' charges, and gives any maximum of the density on a bond between two like atoms of a non-metal or metalloid to those atoms.", "The remaining notes are on the crystal's structure and ground state.", "r²SCAN can choose the wrong magnetic order, or give one to a crystal that really has none."], "caution": "The crystal's structure or ground state is in some doubt; see the notes after the results.", "structure": {"cell": {"a": 5.23, "c": 32.234}, "sites": [["Ag", "12c", 0, 0, 0.0694], ["Ru", "12c", 0, 0, 0.1687], ["O", "36f", 0.006, 0.3833, 0.0331]], "relaxed_in": "r²SCAN", "starting_structure": "a calculated one from the Open Quantum Materials Database"}, "values": {"mean_charges_e": {"Ag": 0.79, "Ru": 2.07, "O": -0.95}, "mean_basin_volumes_Å3": {"Ag": 17.5, "Ru": 10.1, "O": 12.0}}, "ground_state": {"method": "r²SCAN", "program": "our DFT code", "energy_above_hull_meV_per_atom": 0, "magnetic_order": "antiferromagnetic"}, "notes_on_the_results": {"notes": ["The remaining notes are on the crystal's structure and ground state.", "Without a U, the gap in r²SCAN of a compound with moments on an open d shell can be several times too narrow.", "The ground state leaves out spin–orbit coupling, which is strong on Ru, and can change or remove the moments, and with them the order and any gap."]}, "run_times": {"this_property": ["Our DFT code, r²SCAN single point with Bader charges (20 atoms, 196 k-points, spin-polarised): 44 s on 16 vCPUs (AMD EPYC)."]}}